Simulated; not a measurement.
{"formula": "Ca2ScIn3", "space_group": "Cmmm", "property": "optical response and colour of a metal", "method": {"name": "r²SCAN", "program": "dft", "known_error": "In our tests on 21 metals, its reflectance near 633 nm missed the measured one by 4 percentage points in the median, but by 19 to 28 in copper, TiN and AuAl₂, and in an earlier test by 38 in VN."}, "notes": ["The spectrum is that of independent particles, without local fields or spin–orbit coupling. The free electrons' damping isn't calculated, but taken as 0.1 eV. The transitions between bands are smeared by 0.1 eV, and their lifetimes, which would smooth peaks and dips, are left out.", "A reflectance is a flat surface's at normal incidence, and the colour is that of its mirror reflection in daylight. They and ε are means over polarisations. The film is free-standing and has that mean ε, and the sunlight is AM1.5G. The sphere is far smaller than the wavelength, and a value for a range is a mean over photon energy.", "The lowest plasmon is taken as the first energy at which ε₁ rises through zero with an ε₂ under 2, or under 5 if that zero is sharp. The strongest peak of energy loss can lie far higher. Over 8 eV ε₁ often grazes zero, so the plasmon can be many eV wide, and another zero could have counted. Its energy hasn't been tested against measurement."], "values": {"unscreened_plasma_energy_of_free_electrons_eV": 4.09, "least_unscreened_plasma_energy_over_polarisations_eV": 3.55, "polarisation_of_plasmon_and_onset": "along c", "lowest_plasmon_eV": 11.63, "interband_onset_eV": null, "reflectance_percent": {"450 nm": 60, "550 nm": 62, "633 nm": 58, "650 nm": 58}, "permittivity_at_633_nm": {"ε1": -1.7, "ε2": 25}, "interband_ε2": {"0.5 eV": 39, "0.75 eV": 26, "1 eV": 21, "1.25 eV": 20, "1.5 eV": 21, "2 eV": 24, "3 eV": 10, "5 eV": 5.6}, "plasmonic_quality_−ε1/ε2_at_633_nm": 0.07, "colour_CIELAB": {"L*": 82, "a*": -2, "b*": 1, "C*": 2}, "sunlight_absorbed_by_an_opaque_piece_percent": 39, "daylight_through_a_10_nm_film_percent": 21, "width_of_hyperbolic_range_eV": 0.0, "absorption_of_a_small_sphere_in_water_um2_per_um3": {"400 to 700 nm": 17, "700 to 1350 nm": 6.3}, "mean_interband_ε2_from_800_to_2500_nm": 23}, "structure": {"cell": {"a": 5.257, "b": 15.788, "c": 7.532}, "sites": [["Ca", "2a", 0, 0, 0], ["Ca", "2d", 0, 0, 0.5], ["Ca", "4i", 0, 0.337, 0], ["Sc", "4j", 0, 0.3344, 0.5], ["In", "4l", 0, 0.5, 0.2675], ["In", "8n", 0, 0.1719, 0.2686]], "relaxed_in": "r²SCAN", "starting_structure": "a calculated one from the Alexandria database"}, "ground_state": {"method": "r²SCAN", "program": "dft", "energy_above_hull_meV_per_atom": 38, "magnetic_order": "none"}, "notes_on_the_results": {"notes": ["The free electrons' plasma energy is 4.09 eV (3.5 along a, 4.1 along b and 4.6 along c). The plasmon is given for light polarised along c, where the crystal conducts best. With the transitions between bands, the lowest plasmon lies at 11.63 eV, where that polarisation's ε₁ rises through zero and ε₂, with the free electrons' part, is 0.24.", "For light polarised along c, the ε₂ of the transitions between bands is already over 1 at 0.3 eV, the lowest energy that is looked at, so no onset is given. A clear window, in which it stays under 1 just above the plasmon, is looked for only where the plasmon lies under 5 eV.", "At 633 nm, depending on the polarisation, it reflects 60% along a, 59% along b and 57% along c, a contrast of 3 points.", "The absorption of a small sphere of it in water has no strong, clear peak between 0.5 and 5 eV, but rises to 91 μm² per μm³ by 5 eV. The sphere's plasmon needs ε₁ near −3.5 and a small ε₂.", "From 1.21 eV to 1.93 eV, ε₁ is negative for one polarisation and positive for another. But to count as hyperbolic it has to be larger in size than ε₂ in both, and no such range is 0.05 eV wide. Within that stretch it comes nearest at 1.41 eV, where ε is 2.7 + 22i along a, 4.1 + 22i along b and −3.9 + 21i along c."]}, "run_times": {"this_property": ["r²SCAN single point with independent-particle optics (12 atoms, 192 k-points, 96-point k-mesh for the optics, 188 bands, k·p interpolation between the k-points): 2.5 min on 4 vCPUs (AMD EPYC)."]}}